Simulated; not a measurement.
{"formula": "ZrFe2", "space_group": "Fd-3m", "property": "the elastic constants, and the bulk, shear and Young's moduli, in a hybrid", "method": {"name": "small strains in a hybrid, starting from the crystal as relaxed in r²SCANh", "program": "dft", "run_in": "r²SCANh", "in_general": "The crystal is strained slightly along each independent direction, in the hybrid that relaxed it and its own magnetic order. Each cell's atoms are relaxed on a coarse k-mesh, and r²SCAN's change of stress on a fine one corrects for that, except in a magnetic or correlated insulator, or where a strain nearly closes r²SCAN's gap. The moduli are Hill's means at 0 K. The DFT code relaxes the crystal and each strained cell's atoms, and gives the stresses. Our own scripts combine them and fit the constants.", "caveats": ["Those differ slightly, which adds to the error of any difference between the runs, and can by itself fail a check."]}, "caution": "Some of these results are doubtful; see the notes after them.", "structure": {"origin_choice": 2, "cell": {"a": 7.181}, "sites": [["Zr", "8a", 0.125, 0.125, 0.125], ["Fe", "16d", 0.5, 0.5, 0.5]], "relaxed_in": "r²SCANh", "starting_structure": "a measured one from the Crystallography Open Database"}, "values": {"bulk_modulus_in_GPa": null, "shear_modulus_in_GPa": null, "Young's_modulus_in_GPa": null}, "notes_on_the_results": {"notes": ["There are no reliable elastic constants in r²SCANh. A strained cell lies 0.9 meV per atom lower than it would if its stress were linear in the strain, so the stresses give no reliable elastic constants. That can happen where a strain lets an open shell's orbitals or spins settle into another state, or where the crystal is near an instability.", "A linear fit to the stresses all the same gives, in GPa, C₁₁ = 224, C₁₂ = 75.4, C₄₄ = 80.2 (atoms relaxed under strains of about 2%). Hill's mean of those gives a bulk modulus of 125 GPa and a shear modulus of 77.8 GPa. These numbers may be far off, and don't count as results."]}, "run_times": {"this_calculation": ["r²SCAN relaxation in a fixed cell for the elastic constants, 3 runs (6 atoms, 13×13×13 k-mesh, spin-polarised): from 16 s (1 step) to 2.0 min (3 steps) on 16 vCPUs (AMD EPYC), summing to 3.3 min.", "r²SCANh relaxation in a fixed cell for the elastic constants, 3 runs (6 atoms, 5×5×5 k-mesh, spin-polarised): from 49 s (1 step) to 2.7 min (3 steps) on 16 vCPUs (AMD EPYC), summing to 5.6 min.", "r²SCAN single point for the elastic constants, 5 runs (6 atoms, spin-polarised): from 12 s (5×5×5 k-mesh) to 21 s (6×6×6 k-mesh) on 4 vCPUs (AMD EPYC), summing to 77 s.", "r²SCAN single point for the elastic constants (6 atoms, 13×13×13 k-mesh, spin-polarised): 49 s on 4 vCPUs (AMD EPYC).", "r²SCAN single point for the elastic constants, 2 runs (6 atoms, 13×13×13 k-mesh, spin-polarised): 25 to 38 s each on 16 vCPUs (AMD EPYC).", "r²SCANh single point for the elastic constants, 2 runs (6 atoms, 6×6×6 k-mesh, spin-polarised): 74 s to 3.2 min each on 16 vCPUs (AMD EPYC).", "Together these used 4.0 vCPU-hours."]}}